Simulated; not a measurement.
{"formula": "ScCrCo2Sb2", "space_group": "Pmn2_1", "property": "electric field gradients and quadrupole couplings", "method": {"name": "r²SCAN", "program": "dft", "known_error": "In our tests on 74 crystals, none a known magnet or with a U, 83 quadrupole couplings lay typically 10% from the measured ones, but small ones can be far off, and in four salts with nearly degenerate d orbitals Fe's Mössbauer splittings were mostly 1.6 to 3 times too large."}, "notes": ["The gradients are for atoms at rest. Vzz is the tensor's principal value of largest size. A coupling is the size of eQVzz/h, for the isotope's tabulated quadrupole moment Q (Stone, IAEA, INDC(NDS)-0833, 2021). A site's number counts its element's sites in the structure's order.", "Spin–orbit coupling is left out, which can move the gradients at and beside Sb. In our tests it moved some heavy elements' by next to nothing, and Bi's in Bi₂Se₃ by over half.", "The gradients are those of the magnetic state, whose order, uneven filling of the orbitals or slight distortion can give a site a gradient or an asymmetry that the structure's symmetry forbids. Where it makes a site's atoms differ, the largest is given. An NQR line leaves out the hyperfine field of that order, which would split it.", "The remaining notes are on the crystal's structure and ground state.", "r²SCAN puts the magnetic metals Cr, Fe and Co too low in energy beside many of their compounds, so one that has been made can seem unstable, most of all where that element is among its competing phases.", "r²SCAN can give a metal moments that are too large, or that the real one lacks, and can choose the wrong order."], "caution": "Some of these results are doubtful; see the notes after them.", "values": {"sites": {"Sc": {"Vzz_1e21_V_per_m2": -0.29, "asymmetry": 0.24, "isotope": "45Sc", "quadrupole_coupling_size_MHz": 1.54, "highest_NQR_line_MHz": 0.327}, "Cr": {"Vzz_1e21_V_per_m2": 0.71, "asymmetry": 0.57, "isotope": "53Cr", "quadrupole_coupling_size_MHz": 2.57, "highest_NQR_line_MHz": 1.35}, "Co1": {"Vzz_1e21_V_per_m2": -4.44, "asymmetry": 0.15, "isotope": "59Co", "quadrupole_coupling_size_MHz": 45.1, "highest_NQR_line_MHz": 9.63}, "Co2": {"Vzz_1e21_V_per_m2": 4.42, "asymmetry": 0.14, "isotope": "59Co", "quadrupole_coupling_size_MHz": 44.9, "highest_NQR_line_MHz": 9.6}, "Sb1": {"Vzz_1e21_V_per_m2": -5.19, "asymmetry": 0.1, "Vzz_axis": "at 36° to its shortest bond (to Co)", "isotope": "121Sb", "quadrupole_coupling_size_MHz": 68.1, "highest_NQR_line_MHz": 20.4}, "Sb2": {"Vzz_1e21_V_per_m2": 4.54, "asymmetry": 0.4, "Vzz_axis": "at 64° to its shortest bond (to Co)", "isotope": "121Sb", "quadrupole_coupling_size_MHz": 59.6, "highest_NQR_line_MHz": 17.4}}}, "structure": {"cell": {"a": 4.24, "b": 8.435, "c": 5.965}, "sites": [["Sc", "2a", 0, 0.1244, 0], ["Cr", "2a", 0, 0.6238, 0.0202], ["Co", "2a", 0, 0.3841, 0.2655], ["Co", "2a", 0, 0.8587, 0.2395], ["Sb", "2a", 0, 0.1265, 0.4955], ["Sb", "2a", 0, 0.6224, 0.5194]], "relaxed_in": "r²SCAN", "starting_structure": "a calculated one from the Open Quantum Materials Database"}, "ground_state": {"method": "r²SCAN", "program": "dft", "energy_above_hull_meV_per_atom": 90, "magnetic_order": "ferrimagnetic"}, "notes_on_the_results": {"notes": ["By Löwdin's projections, Sb1's p orbital along the axis of Vzz holds 1.31 electrons, and the two across it 1.29 each on average; Sb2's p orbital along the axis of Vzz holds 1.27 electrons, and the two across it 1.29 each on average. These counts move charge from anions to cations, so they compare only between sites with like neighbours, and to about 0.03 electron. In our tests an imbalance of under 0.2 electron followed the gradient poorly.", "At Sc, Cr, Co1 and Co2, a coarser mesh of k-points may change the gradient by up to a quarter, or by 0.04 × 10²¹ V/m² where it is small."]}, "run_times": {"this_property": ["r²SCAN single point with electric field gradients, 2 runs (12 atoms, spin-polarised): 1.7 min (420 k-points) and 2.8 min (880 k-points) on 16 vCPUs (AMD EPYC).", "r²SCAN single point (12 atoms, 432 k-points, spin-polarised): 2.5 min on 16 vCPUs (AMD EPYC).", "Together these used 1.9 vCPU-hours."]}}